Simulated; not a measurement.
{"formula": "Nb6VCu", "space_group": "I4/mmm", "property": "electric field gradients and quadrupole couplings", "method": {"name": "r²SCAN", "program": "dft", "known_error": "In our tests on 74 crystals, none a known magnet or with a U, 83 quadrupole couplings lay typically 10% from the measured ones, but small ones can be far off, and in four salts with nearly degenerate d orbitals Fe's Mössbauer splittings were mostly 1.6 to 3 times too large."}, "notes": ["The gradients are for atoms at rest. Vzz is the tensor's principal value of largest size. A coupling is the size of eQVzz/h, for the isotope's tabulated quadrupole moment Q (Stone, IAEA, INDC(NDS)-0833, 2021). A site's number counts its element's sites in the structure's order.", "The gradients are those of the magnetic state, whose order, uneven filling of the orbitals or slight distortion can give a site a gradient or an asymmetry that the structure's symmetry forbids. Where it makes a site's atoms differ, the largest is given. An NQR line leaves out the hyperfine field of that order, which would split it.", "The remaining notes are on the crystal's structure and ground state.", "r²SCAN can give a metal moments that are too large, or that the real one lacks, and can choose the wrong order."], "caution": "Some of these results are doubtful; see the notes after them.", "structure": {"cell": {"a": 4.628, "c": 12.581}, "sites": [["Nb", "4e", 0, 0, 0.2446], ["Nb", "8g", 0, 0.5, 0.1205], ["V", "2a", 0, 0, 0], ["Cu", "2b", 0, 0, 0.5]], "relaxed_in": "r²SCAN", "starting_structure": "a calculated one from the Alexandria database"}, "values": {"sites": {"Nb1": {"Vzz_1e21_V_per_m2": 1.17, "asymmetry": 0.05, "isotope": "93Nb", "quadrupole_coupling_size_MHz": 9.02, "highest_NQR_line_MHz": 1.5}, "Nb2": {"Vzz_1e21_V_per_m2": 2.47, "asymmetry": 0.14, "isotope": "93Nb", "quadrupole_coupling_size_MHz": 19.1, "highest_NQR_line_MHz": 3.18}, "V": {"Vzz_1e21_V_per_m2": -4.63, "asymmetry": 0.08, "isotope": "51V", "quadrupole_coupling_size_MHz": 5.82, "highest_NQR_line_MHz": 1.25}, "Cu": {"Vzz_1e21_V_per_m2": 1.12, "asymmetry": 0.07, "Vzz_axis": "along c", "isotope": "63Cu", "quadrupole_coupling_size_MHz": 5.98, "highest_NQR_line_MHz": 2.99}}}, "ground_state": {"method": "r²SCAN", "program": "dft", "energy_above_hull_meV_per_atom": 99, "magnetic_order": "antiferromagnetic"}, "notes_on_the_results": {"notes": ["At Cu, a coarser mesh of k-points changes the gradient by 6%.", "By Löwdin's projections, Cu's d orbitals hold 9.60 electrons, and dxy + dx²−y² − (dxz + dyz)/2 − dz² is +0.02, with z along the axis of Vzz. These counts move charge from anions to cations, so they compare only between sites with like neighbours, and to about 0.03 electron. A positive imbalance makes Vzz more positive, but uneven p orbitals, which aren't counted, often outweigh it.", "At Nb1, Nb2 and V, a coarser mesh of k-points may change the gradient by up to a quarter, or by 0.04 × 10²¹ V/m² where it is small."]}, "run_times": {"this_property": ["r²SCAN single point with electric field gradients, 2 runs (16 atoms, spin-polarised): 32 s (320 k-points) and 61 s (720 k-points) on 16 vCPUs (AMD EPYC).", "r²SCAN single point (16 atoms, 400 k-points, spin-polarised): 48 s on 16 vCPUs (AMD EPYC).", "Together these used 38 vCPU-minutes."]}}